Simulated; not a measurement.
{"formula": "CrSi2", "space_group": "P6_222", "property": "effective masses", "method": {"name": "r²SCAN without spin–orbit coupling or phonons, as the bare bands' conductivity masses, averaged over each edge's carriers at 300 K", "program": "The DFT code and BoltzTraP2 26.3.1", "known_error": "We have no test on the edges of a gap that may lie between d levels, whose masses depend strongly on the functional."}, "notes": ["A carrier's mass is the harmonic mean over directions.", "The distance to the next band is the least at one k-point, among the states within 0.1 eV of the edge.", "The remaining notes are on the crystal's structure and ground state.", "A real form can lie above another if it is made at high pressure or temperature. DFT can also misrank two forms, as r²SCAN puts rutile above anatase, and hcp Co above bcc.", "r²SCAN puts the magnetic metals Cr, Fe and Co too low in energy beside many of their compounds, so one that has been made can seem unstable, most of all where that element is among its competing phases.", "In an intermetallic compound, boride, carbide or silicide of a transition metal, the gap in r²SCAN can be too wide as well as too narrow."], "caution": "Some of these results are doubtful; see the notes after them.", "values": {"electron_mass_mₑ": 1.0, "electron_masses_by_direction_mₑ": {"in the ab plane": 0.89, "along c": 1.6}, "electron_density_of_states_mass_mₑ": 2.0, "effective_density_of_conduction_states_at_300_K_per_cm3": 7.3e+19, "conduction_bottom_at": "M", "distance_to_the_next_conduction_band_eV": 0.17, "hole_mass_mₑ": 1.2, "hole_masses_by_direction_mₑ": {"in the ab plane": 1.7, "along c": 0.78}, "hole_density_of_states_mass_mₑ": 2.7, "effective_density_of_valence_states_at_300_K_per_cm3": 1.1e+20, "valence_top_at": "L", "distance_to_the_next_valence_band_eV": 0.5}, "measured": ["Measured: electron mass 20.2 m_e (C40, density-of-states).", "Measured: electron mass 7 m_e (C40, density-of-states, approximate).", "Measured: electron mass 12 m_e (C40, density-of-states).", "Measured: hole mass 3.2 m_e (C40, density-of-states).", "Measured: hole mass 3 m_e (C40, in the basal plane).", "Measured: hole mass 5 m_e (C40, along c)."], "structure": {"cell": {"a": 4.365, "c": 6.314}, "sites": [["Cr", "3c", 0.5, 0, 0], ["Si", "6i", 0.1661, 0.3322, 0]], "relaxed_in": "r²SCAN", "starting_structure": "a measured one from the Crystallography Open Database"}, "ground_state": {"method": "r²SCAN", "program": "dft", "energy_above_hull_meV_per_atom": 21, "magnetic_order": "none"}, "notes_on_the_results": {"notes": ["The gap of these bands, 0.57 eV, is well under HSE06's with spin–orbit coupling, 1.38, but HSE06 can overstate the gaps of such compounds, so either may be the nearer.", "A check of the slopes at some points suggests that the interpolation makes the holes about 7% too light.", "The remaining notes are on the crystal's structure and ground state.", "The crystal lies 21 meV per atom above another structure of this formula, one from the Materials Project in space group I4/mmm."]}, "run_times": {"this_property": ["r²SCAN single point with band energies, 4 runs (9 atoms, 245 k-points): from 4 s (bands at 1 k-point) to 44 s (bands at 206 k-points) on 4 vCPUs, summing to 68 s.", "r²SCAN single point with band energies, 3 runs (9 atoms, 245 k-points): from 8 s (bands at 238 k-points) to 12 s (bands at 320 k-points) on 16 vCPUs, summing to 28 s.", "BoltzTraP2, band interpolation and Boltzmann transport (9 atoms, 5 bands, 506 irreducible k-points): 46 s on 4 vCPUs (AMD EPYC).", "Together these used 15 vCPU-minutes."]}}